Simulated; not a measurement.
{"formula": "Ba3RhSn3", "space_group": "C2/m", "property": "Mössbauer parameters", "of": {"nucleus": "119Sn"}, "method": {"name": "r²SCAN", "program": "dft", "known_error": "In our tests its isomer shifts missed 27 measured ones by 0.12 mm/s on average, and its splittings were typically a quarter off, and too large for tin(II)."}, "notes": ["The parameters are for atoms at rest. Velocities are for the γ ray of 23.87 keV. The splitting has the sign of eQVzz, for the excited level's tabulated quadrupole moment Q of −132 mb (Stone, IAEA, INDC(NDS)-0833, 2021). A site's number counts its element's sites in the structure's order.", "The isomer shift is against CaSnO₃ or SnO₂, from the density at the nucleus by a straight line that is fitted to the measured shifts of 27 sites. How well it ranks similar crystals hasn't been tested.", "Spin–orbit coupling is left out, which can move the gradients at and beside Sn. In our tests it moved some heavy elements' by next to nothing, and Bi's in Bi₂Se₃ by over half.", "Where the asymmetry is near 1, the signs and Vzz's axis say little."], "structure": {"cell": {"a": 12.507, "b": 4.973, "c": 16.336, "beta": 109.46}, "sites": [["Ba", "4i", 0.009, 0, 0.3882], ["Ba", "4i", 0.1003, 0, 0.918], ["Ba", "4i", 0.2436, 0, 0.2336], ["Rh", "4i", 0.2639, 0, 0.6053], ["Sn", "4i", 0.3101, 0, 0.4567], ["Sn", "4i", 0.3948, 0, 0.922], ["Sn", "4i", 0.4488, 0, 0.7538]], "relaxed_in": "r²SCAN", "starting_structure": "a calculated one from the Alexandria database"}, "values": {"sites": {"Sn1": {"isomer_shift_mm_per_s": 1.99, "quadrupole_splitting_mm_per_s": 0.76, "Vzz_1e21_V_per_m2": -8.08, "asymmetry": 0.93, "Vzz_axis": "along b"}, "Sn2": {"isomer_shift_mm_per_s": 2.05, "quadrupole_splitting_mm_per_s": 1.72, "Vzz_1e21_V_per_m2": -18.5, "asymmetry": 0.88, "Vzz_axis": "along b"}, "Sn3": {"isomer_shift_mm_per_s": 2.0, "quadrupole_splitting_mm_per_s": -1.53, "Vzz_1e21_V_per_m2": 18.4, "asymmetry": 0.11, "Vzz_axis": "towards a neighbouring Sn"}}, "mean_isomer_shift_mm_per_s": 2.01}, "ground_state": {"method": "r²SCAN", "program": "dft", "energy_above_hull_meV_per_atom": 64, "magnetic_order": "none"}, "notes_on_the_results": {"notes": ["By Löwdin's projections, Sn1's valence shell holds 1.41 s and 2.67 p electrons, of which the p orbital along the axis of Vzz holds 0.92 electrons, and the two across it 0.87 each on average; Sn2's valence shell holds 1.38 s and 2.93 p electrons, of which the p orbital along the axis of Vzz holds 1.14 electrons, and the two across it 0.90 each on average; Sn3's valence shell holds 1.39 s and 2.93 p electrons, of which the p orbital along the axis of Vzz holds 0.80 electrons, and the two across it 1.07 each on average. These counts move charge from anions to cations, so they compare only between sites with like neighbours, and to about 0.03 electron. In our tests such counts followed large changes of a gradient, but not always those of about 10%. In a few test crystals an s electron was worth about +3.6 mm/s of shift, and a p electron −0.4."]}, "run_times": {"this_property": ["r²SCAN single point with electric field gradients, 2 runs (14 atoms): 14 s (225 k-points) and 23 s (432 k-points) on 16 vCPUs (AMD EPYC).", "r²SCAN single point (14 atoms, 225 k-points): 58 s on 16 vCPUs (Intel Xeon).", "Together these used 25 vCPU-minutes."]}}